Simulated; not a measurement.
{"formula": "LaAu4In3", "space_group": "R-3m", "property": "plasma frequency and Fermi velocity", "method": {"name": "r²SCAN", "program": "The DFT code and BoltzTraP2 26.3.1", "known_error": "In our tests on 28 metals, its plasma frequencies missed the measured ones by 13% in the median and were mostly too high, most of all in the magnets Fe and FeSn, at 1.7 and 2.6 times the measured."}, "notes": ["BoltzTraP2 interpolated the bands from 1008 irreducible k-points. The sums over the Fermi surface are at 300 K, without spin–orbit coupling. The plasma frequency is Drude's, unscreened. All electrons are taken to have one mean free path λ, which isn't calculated. Correlations that make electrons heavier are left out."], "values": {"plasma_frequency_eV": 5.26, "rms_fermi_velocity_1e5_m_per_s": 7.71, "resistivity_times_mean_free_path_1e-16_ohm_m2": 14.6, "lowest_plasma_frequency_eV": 3.68, "highest_plasma_frequency_eV": 5.9, "resistivity_times_mean_free_path_along_best_axis_1e-16_ohm_m2": 12.2, "resistivity_times_mean_free_path_along_worst_axis_1e-16_ohm_m2": 24.1}, "structure": {"cell": {"a": 4.608, "c": 29.297}, "sites": [["La", "3a", 0, 0, 0], ["Au", "6c", 0, 0, 0.1282], ["Au", "6c", 0, 0, 0.3913], ["In", "3b", 0, 0, 0.5], ["In", "6c", 0, 0, 0.2452]], "relaxed_in": "r²SCAN", "starting_structure": "a calculated one from the Alexandria database"}, "ground_state": {"method": "r²SCAN", "program": "dft", "energy_above_hull_meV_per_atom": 63, "magnetic_order": "none"}, "notes_on_the_results": {"notes": ["The plasma frequency is 5.90 eV in the ab plane and 3.68 along c, with a root mean square of 5.26. On their own k-mesh, these sums have 0.40 states per eV and atom at the Fermi level.", "The resistivity times λ is 12.2 × 10⁻¹⁶ Ω m² in the ab plane and 24.1 along c, with a harmonic mean of 14.6."]}, "run_times": {"this_property": ["r²SCAN single point with band energies (8 atoms, 338 k-points, bands at 50 k-points): 16 s on 4 vCPUs (AMD EPYC).", "r²SCAN single point with band energies, 6 runs (8 atoms, 338 k-points): from 9 s (bands at 144 k-points) to 28 s (bands at 1,008 k-points) on 16 vCPUs (AMD EPYC), summing to 97 s.", "BoltzTraP2, band interpolation and Boltzmann transport, 4 runs (8 atoms, 6 bands): from 8 s (50 irreducible k-points) to 12 s (1,008 irreducible k-points) on 4 vCPUs (AMD EPYC), summing to 40 s.", "Together these used 30 vCPU-minutes."]}}